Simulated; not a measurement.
{"formula": "Sr3H5Cl", "space_group": "Cmcm", "property": "Bader charges", "method": {"name": "r²SCAN, with Bader's analysis of the density", "program": "our DFT code", "known_error": "In our tests on over 100 crystals, our DFT code's and VASP's mean charges of an element differed by 0.01 e in the median, and by about 0.3 e at most, in perchlorates, where our DFT code's match a calculation with all the electrons."}, "notes": ["A Bader charge is not an oxidation state: in a salt it's usually smaller, and in an alloy it also counts how the atoms share the space.", "Our own script averages the atoms' charges, and gives any maximum of the density on a bond between two like atoms of a non-metal or metalloid to those atoms.", "The remaining notes are on the crystal's structure and ground state.", "The gap in r²SCAN is typically 20 to 30% too narrow, by our tests."], "values": {"mean_charges_e": {"Sr": 1.51, "H": -0.74, "Cl": -0.86}, "mean_basin_volumes_Å3": {"Sr": 19.0, "H": 12.6, "Cl": 32.8}}, "structure": {"cell": {"a": 4.016, "b": 13.416, "c": 11.361}, "sites": [["Sr", "4c", 0, 0.081, 0.25], ["Sr", "8f", 0, 0.3759, 0.0454], ["H", "4a", 0, 0, 0], ["H", "8f", 0, 0.1932, 0.0695], ["H", "8f", 0, 0.4582, 0.6399], ["Cl", "4c", 0, 0.8501, 0.25]], "relaxed_in": "r²SCAN", "starting_structure": "a calculated one from the Alexandria database"}, "ground_state": {"method": "r²SCAN", "program": "our DFT code", "energy_above_hull_meV_per_atom": 32, "magnetic_order": "none"}, "run_times": {"this_property": ["Our DFT code, r²SCAN single point with Bader charges (18 atoms, 144 k-points): 14 s on 4 vCPUs (Intel Xeon)."]}}